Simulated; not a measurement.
{"formula": "Cs2LiCr(CN)6", "space_group": "P2_1/c", "property": "a calculation that gave no result", "of": {"calculation": "magnetocrystalline anisotropy", "settings": {"functional": "r2SCAN", "self-consistent": false}}, "method": {"name": "magnetocrystalline anisotropy, for the crystal as relaxed in r²SCAN", "program": "dft"}, "notes": ["The remaining notes are on the crystal's structure and ground state.", "r²SCAN can choose the wrong magnetic order, or give one to a crystal that really has none."], "caution": "The crystal's structure or ground state is in some doubt; see the notes after the results.", "structure": {"cell": {"a": 7.512, "b": 7.617, "c": 13.043, "beta": 124.81}, "sites": [["Cs", "4e", 0.2409, 0.0335, 0.7497], ["Li", "2a", 0, 0, 0], ["Cr", "2d", 0.5, 0, 0.5], ["C", "4e", 0.2707, 0.1652, 0.4839], ["C", "4e", 0.344, 0.0033, 0.3104], ["C", "4e", 0.3169, 0.7116, -0.0176], ["N", "4e", 0.1412, 0.2402, 0.9751], ["N", "4e", 0.2534, 0.007, 0.2025], ["N", "4e", 0.2111, 0.6686, 0.4712]], "relaxed_in": "r²SCAN", "starting_structure": "a measured one from the Crystallography Open Database"}, "ground_state": {"method": "r²SCAN", "program": "dft", "energy_above_hull_meV_per_atom": 160, "magnetic_order": "antiferromagnetic"}, "notes_on_the_results": {"notes": ["The anisotropy is not settled, since second variation comes out unstable, and self-consistent runs alone aren't made for an order of so low a symmetry. The finest k-mesh has 18 points, with a smearing of 0.05 eV. An unstable response may be the method's fault, or the calculated collinear order may be no minimum.", "The remaining notes are on the crystal's structure and ground state.", "The spins lie 7.5 Å or more apart and hardly couple, so they would be paramagnetic at all but the lowest temperatures.", "Without a U, the gap in r²SCAN of a compound with moments on an open d shell can be several times too narrow."]}, "run_times": {"this_calculation": ["r²SCAN single point with force-theorem magnetic anisotropy, stopped by an error, 3 runs (32 atoms, 18 k-points, spin-polarised): 53 s to 2.3 min each on 16 vCPUs, summing to 5.0 min.", "r²SCAN single point (32 atoms, 18 k-points, spin-polarised): 35 s on 16 vCPUs (Intel Xeon).", "pymatgen, Ewald sums of magnetic dipoles: 1 s on 4 vCPUs (Intel Xeon).", "Together these used 89 vCPU-minutes."]}}